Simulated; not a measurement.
{"series": "Ions by the loss of Br from InMe₃₋ₙBrₙ, in the gas", "what_changes": "the number of Me ligands that Br replaces, n", "about": "These values are gathered from the members' own records, and the series may have further members that aren't given here. A pair of members is compared in the methods that have both. The methods disagree on it if two put it in opposite orders, each by more than any stated margin, and it's otherwise too close to tell if one is within that margin. Signs are counted likewise. A percentage is null where the mean size is within the margin. Agreement between methods doesn't show that they're right.", "quantities": [{"quantity": "the threshold at 0 K of dissociative attachment, with the electron on what is lost, in eV", "methods_and_checks": ["A threshold is the least energy that an electron has to bring for the parts at rest, with no barrier or resonance calculated, and a negative one means that the step gives out energy. Single points in PySCF, in a triple-zeta basis with diffuse functions (quadruple zeta for CCSD(T)), on ωB97X-D3(BJ) structures, with a shared spin–orbit shift and, unless the value is vertical, zero-point energy. A member may never have been made. Each ion has the lowest form that any start reached. Other isomers weren't searched for, and may lie lower. Thresholds of attachment aren't checked against measurements."], "members": [{"member": "e⁻ + InMe2Br → InMe2 + Br⁻", "ωB97M-V": 0.53, "PBE0-D3(BJ)": 0.52, "r²SCAN-D4": 0.47, "B2GP-PLYP-D3(BJ)": 0.58, "CCSD(T)": 0.54}, {"member": "e⁻ + InMeBr2 → InMeBr + Br⁻", "ωB97M-V": 0.15, "PBE0-D3(BJ)": 0.13, "r²SCAN-D4": 0.07, "B2GP-PLYP-D3(BJ)": 0.17, "CCSD(T)": 0.16}, {"member": "e⁻ + InBr3 → InBr2 + Br⁻", "ωB97M-V": -0.13, "PBE0-D3(BJ)": -0.16, "r²SCAN-D4": -0.21, "B2GP-PLYP-D3(BJ)": -0.12, "CCSD(T)": -0.11}], "agreement": {"margin": 0.05, "all methods": {"on_each_member's_sign": {"agree": 3, "disagree": 0}, "on_each_pair's_order": {"agree": 3, "disagree": 0}}, "PBE0-D3(BJ) against ωB97M-V": {"on_each_member's_sign": {"agree": 3, "disagree": 0}, "on_each_pair's_order": {"agree": 3, "disagree": 0}, "mean_difference": -0.02, "mean_absolute_difference_as_percent_of_the_mean_size": 7.4, "mean_absolute_difference_in_changes_between_members_as_percent_of_their_mean_size": 3.0}, "r²SCAN-D4 against ωB97M-V": {"on_each_member's_sign": {"agree": 3, "disagree": 0}, "on_each_pair's_order": {"agree": 3, "disagree": 0}, "mean_difference": -0.0733, "mean_absolute_difference_as_percent_of_the_mean_size": 27.2, "mean_absolute_difference_in_changes_between_members_as_percent_of_their_mean_size": 3.0}, "B2GP-PLYP-D3(BJ) against ωB97M-V": {"on_each_member's_sign": {"agree": 3, "disagree": 0}, "on_each_pair's_order": {"agree": 3, "disagree": 0}, "mean_difference": 0.0267, "mean_absolute_difference_as_percent_of_the_mean_size": 9.9, "mean_absolute_difference_in_changes_between_members_as_percent_of_their_mean_size": 6.1}, "CCSD(T) against ωB97M-V": {"on_each_member's_sign": {"agree": 3, "disagree": 0}, "on_each_pair's_order": {"agree": 3, "disagree": 0}, "mean_difference": 0.0133, "mean_absolute_difference_as_percent_of_the_mean_size": 4.9, "mean_absolute_difference_in_changes_between_members_as_percent_of_their_mean_size": 1.5}}}, {"quantity": "the threshold at 0 K of dissociative ionisation, in eV", "methods_and_checks": ["A threshold is the least energy that an electron has to bring for the parts at rest, with no barrier or resonance calculated, and a negative one means that the step gives out energy. Single points in PySCF, in a triple-zeta basis with diffuse functions (quadruple zeta for CCSD(T)), on ωB97X-D3(BJ) structures, with a shared spin–orbit shift and, unless the value is vertical, zero-point energy. A member may never have been made. Each ion has the lowest form that any start reached. Other isomers weren't searched for, and may lie lower. The check that follows covers only the members that are marked as within it. On 16 measured thresholds of dissociative ionisation (of halomethanes, three hydrides and three carbonyls), ωB97M-V is off by a mean of 0.25 eV (2.1%), which passes the limit of 3% that was set beforehand, as do its trends."], "members": [{"member": "e⁻ + InMe2Br → InMe2⁺ + Br + 2 e⁻", "ωB97M-V": 9.58, "PBE0-D3(BJ)": 9.59, "r²SCAN-D4": 9.7, "B2GP-PLYP-D3(BJ)": 9.6, "CCSD(T)": 9.65}, {"member": "e⁻ + InMeBr2 → InMeBr⁺ + Br + 2 e⁻", "ωB97M-V": 10.2, "PBE0-D3(BJ)": 10.22, "r²SCAN-D4": 10.32, "B2GP-PLYP-D3(BJ)": 10.21, "CCSD(T)": 10.26}, {"member": "e⁻ + InBr3 → InBr2⁺ + Br + 2 e⁻", "ωB97M-V": 10.9, "PBE0-D3(BJ)": 10.94, "r²SCAN-D4": 11.05, "B2GP-PLYP-D3(BJ)": 10.92, "CCSD(T)": 10.96}], "agreement": {"margin": 0.05, "all methods": {"on_each_member's_sign": {"agree": 3, "disagree": 0}, "on_each_pair's_order": {"agree": 3, "disagree": 0}}, "PBE0-D3(BJ) against ωB97M-V": {"on_each_member's_sign": {"agree": 3, "disagree": 0}, "on_each_pair's_order": {"agree": 3, "disagree": 0}, "mean_difference": 0.0233, "mean_absolute_difference_as_percent_of_the_mean_size": 0.2, "mean_absolute_difference_in_changes_between_members_as_percent_of_their_mean_size": 2.3}, "r²SCAN-D4 against ωB97M-V": {"on_each_member's_sign": {"agree": 3, "disagree": 0}, "on_each_pair's_order": {"agree": 3, "disagree": 0}, "mean_difference": 0.13, "mean_absolute_difference_as_percent_of_the_mean_size": 1.3, "mean_absolute_difference_in_changes_between_members_as_percent_of_their_mean_size": 2.3}, "B2GP-PLYP-D3(BJ) against ωB97M-V": {"on_each_member's_sign": {"agree": 3, "disagree": 0}, "on_each_pair's_order": {"agree": 3, "disagree": 0}, "mean_difference": 0.0167, "mean_absolute_difference_as_percent_of_the_mean_size": 0.2, "mean_absolute_difference_in_changes_between_members_as_percent_of_their_mean_size": 0.8}, "CCSD(T) against ωB97M-V": {"on_each_member's_sign": {"agree": 3, "disagree": 0}, "on_each_pair's_order": {"agree": 3, "disagree": 0}, "mean_difference": 0.0633, "mean_absolute_difference_as_percent_of_the_mean_size": 0.6, "mean_absolute_difference_in_changes_between_members_as_percent_of_their_mean_size": 0.8}}}, {"quantity": "the threshold at 0 K of dissociative attachment, with the electron on what remains, in eV", "methods_and_checks": ["A threshold is the least energy that an electron has to bring for the parts at rest, with no barrier or resonance calculated, and a negative one means that the step gives out energy. Single points in PySCF, in a triple-zeta basis with diffuse functions (quadruple zeta for CCSD(T)), on ωB97X-D3(BJ) structures, with a shared spin–orbit shift and, unless the value is vertical, zero-point energy. A member may never have been made. Each ion has the lowest form that any start reached. Other isomers weren't searched for, and may lie lower. Thresholds of attachment aren't checked against measurements."], "members": [{"member": "e⁻ + InMe2Br → InMe2⁻ + Br", "ωB97M-V": 2.53, "PBE0-D3(BJ)": 2.63, "r²SCAN-D4": 2.63, "B2GP-PLYP-D3(BJ)": 2.58, "CCSD(T)": 2.48}, {"member": "e⁻ + InMeBr2 → InMeBr⁻ + Br", "ωB97M-V": 1.21, "PBE0-D3(BJ)": 1.33, "r²SCAN-D4": 1.36, "B2GP-PLYP-D3(BJ)": 1.25, "CCSD(T)": 1.19}, {"member": "e⁻ + InBr3 → InBr2⁻ + Br", "ωB97M-V": -0.2, "PBE0-D3(BJ)": -0.1, "r²SCAN-D4": -0.07, "B2GP-PLYP-D3(BJ)": -0.21, "CCSD(T)": -0.22}], "agreement": {"margin": 0.05, "all methods": {"on_each_member's_sign": {"agree": 3, "disagree": 0}, "on_each_pair's_order": {"agree": 3, "disagree": 0}}, "PBE0-D3(BJ) against ωB97M-V": {"on_each_member's_sign": {"agree": 3, "disagree": 0}, "on_each_pair's_order": {"agree": 3, "disagree": 0}, "mean_difference": 0.107, "mean_absolute_difference_as_percent_of_the_mean_size": 8.1, "mean_absolute_difference_in_changes_between_members_as_percent_of_their_mean_size": 0.7}, "r²SCAN-D4 against ωB97M-V": {"on_each_member's_sign": {"agree": 3, "disagree": 0}, "on_each_pair's_order": {"agree": 3, "disagree": 0}, "mean_difference": 0.127, "mean_absolute_difference_as_percent_of_the_mean_size": 9.6, "mean_absolute_difference_in_changes_between_members_as_percent_of_their_mean_size": 1.8}, "B2GP-PLYP-D3(BJ) against ωB97M-V": {"on_each_member's_sign": {"agree": 3, "disagree": 0}, "on_each_pair's_order": {"agree": 3, "disagree": 0}, "mean_difference": 0.0267, "mean_absolute_difference_as_percent_of_the_mean_size": 2.5, "mean_absolute_difference_in_changes_between_members_as_percent_of_their_mean_size": 2.2}, "CCSD(T) against ωB97M-V": {"on_each_member's_sign": {"agree": 3, "disagree": 0}, "on_each_pair's_order": {"agree": 3, "disagree": 0}, "mean_difference": -0.03, "mean_absolute_difference_as_percent_of_the_mean_size": 2.3, "mean_absolute_difference_in_changes_between_members_as_percent_of_their_mean_size": 1.1}}}]}